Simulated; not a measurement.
{"material": "amorphous In₅₉Hf₃₀Sn₁₁ oxide", "family": "amorphous oxide semiconductors", "design": {"base": "In", "second": "Sn", "second_percent": 11, "third": "Hf", "third_percent": 30, "fourth": null, "fourth_percent": 0}, "nominal_atomic_percent": {"Hf": 11.09, "In": 21.81, "O": 63.03, "Sn": 4.07}, "method": "One cell of this glass, which learned potentials quenched from the melt and DFT then relaxed. One cell's values scatter about the glass's. Springs kept the hot anions from pairing. So fast a quench leaves more disorder than a real glass has, and the composition may really crystallise or unmix. VASP then calculated the cells in r²SCAN+rVV10 at one k-point, without spin. A cell counts as relaxed if no force is over 0.15 eV/Å. A learned potential proposes how the ions follow a strain or a field, and directions in which it slides are pinned. That can leave one cell's modulus a fifth too high. The moduli are Voigt's averages, an upper bound. Neighbours are counted within 1.32 times the cation's usual distance to its three nearest anions, and their means are over the cations. The mean bond length averages each kind of bond's median. The formation energy is from the elements' crystals and molecules, whose runs had their own cutoff and k-meshes, with no correction. The electrons' responses are plain r²SCAN's. ε∞ is from our DFT code, by perturbation theory on a 3×3×3 mesh, with the cells as VASP had relaxed them. The ions' part of κ is VASP's, with Born charges from a finite field at one k-point. The spectrum is VASP's, of independent electrons on a 3×3×3 mesh, with the empty bands raised by HSE06's shift. Tauc's line is fitted where α is 30,000 to 200,000 per cm, and no gap is given where it ends well below the cells' lowest transitions. The index is at 633 nm, from our DFT code's ε∞, with that spectrum's dispersion.", "check_against_measurements": {"summary": "Against measurements on dense films and bulk glasses of oxides and oxynitrides, this method's mean error, and its root-mean-square error in a change, were: density 1% low and 5% (45 cases); Young's modulus 18% low and 21% (29 cases); index 1% high and 3% (34 cases); dielectric constant κ 3% low and 37% (76 cases); Tauc gap 13% low and 23% (31 cases, and 1 with no value). Over amorphous materials of all sorts, they were 1% high and 2% for 50 bond lengths, and 1% high and 13% for 53 coordination numbers. No formation energy or thermal conductivity was compared. Those cases had ε∞ from VASP's finite field at one k-point, so the index and κ with our DFT code's ε∞ haven't been compared with measurements.", "properties": {"density": {"bar": "met", "least_change_taken_as_resolved": "12%"}, "Young's modulus": {"bar": "missed, with an error in a change of 21% (23% among films), against a bar of 11% and 64% for predicting no change", "least_change_taken_as_resolved": "26%"}, "refractive index": {"bar": "missed, with an error in a change of 4.1% among films, against a bar of 3.5% and 19% for predicting no change", "least_change_taken_as_resolved": "7%"}, "dielectric constant κ": {"bar": "missed, with an error in a change of 37% (45% among films), against a bar of 15% and 90% for predicting no change", "least_change_taken_as_resolved": "57%"}, "mean bond length": {"bar": "missed, with an error in a change of 2.7% among films, against a bar of 2% and 22% for predicting no change", "least_change_taken_as_resolved": "4%"}, "mean coordination number": {"bar": "missed, with an error in a change of 13% (15% among films), against a bar of 10% and 69% for predicting no change", "least_change_taken_as_resolved": "17%"}}}, "atoms_in_the_cell": {"Hf": 11, "In": 22, "O": 63, "Sn": 4}, "density_g_per_cm3": 7.689, "youngs_modulus_gpa": 116.298, "mean_coordination": 5.811, "mean_bond_length_angstrom": 2.124, "formation_energy_ev_per_atom": -2.407, "static_dielectric_constant": 19.268, "refractive_index": 2.133, "bulk_modulus_gpa": 107.051, "shear_modulus_gpa": 44.088, "electronic_dielectric_constant": 4.373, "hse06_gap_between_levels_at_gamma_ev": 3.052, "failures": [], "structure_from_the_learned_potential": {"cubic_cell_side_angstrom": 10.91, "positions_angstrom": {"Hf": [[10.127, 1.952, 2.025], [2.713, 7.073, 3.433], [3.289, 3.806, 9.607], [3.029, 1.619, 1.677], [2.41, 6.995, 8.886], [3.721, 1.411, 7.196], [8.654, 10.531, 0.219], [6.314, 4.803, 8.985], [6.099, 6.534, 3.631], [8.866, 3.333, 10.347], [0.971, 4.636, 0.825]], "In": [[8.399, 9.174, 3.001], [4.481, 6.144, 6.595], [7.436, 1.695, 7.998], [4.93, 6.591, 0.618], [5.079, 9.759, 2.06], [4.737, 9.237, 5.799], [0.016, 3.714, 7.438], [8.283, 6.496, 0.423], [8.786, 6.166, 7.574], [6.242, 8.182, 8.517], [1.187, 10.307, 2.887], [0.832, 1.356, 9.582], [5.672, 1.062, 10.385], [10.401, 9.02, 8.952], [1.239, 3.796, 4.193], [7.397, 3.799, 5.395], [8.509, 9.098, 6.261], [0.166, 7.688, 1.041], [6.597, 0.774, 4.904], [2.882, 9.767, 10.131], [6.202, 3.608, 1.604], [1.426, 9.98, 6.451]], "O": [[9.91, 10.554, 1.978], [5.038, 4.939, 2.681], [7.151, 9.967, 1.533], [9.55, 2.566, 8.531], [7.613, 7.716, 4.462], [3.609, 2.957, 6.047], [10.285, 10.846, 9.921], [5.083, 4.559, 10.789], [6.775, 7.0, 1.786], [6.914, 2.82, 9.835], [8.639, 8.174, 8.214], [5.638, 1.013, 6.847], [9.603, 7.462, 2.639], [5.711, 10.042, 4.067], [0.326, 5.719, 4.506], [1.955, 5.363, 9.938], [2.432, 6.019, 7.046], [7.359, 0.116, 9.522], [4.321, 5.182, 8.499], [3.306, 10.732, 2.537], [2.867, 5.233, 4.428], [4.279, 2.046, 9.107], [2.568, 3.301, 0.501], [1.868, 8.144, 5.004], [9.258, 2.029, 3.736], [2.164, 0.033, 8.33], [1.058, 8.26, 7.647], [5.099, 1.867, 1.318], [1.755, 2.9, 8.464], [2.19, 0.599, 0.08], [9.072, 4.878, 5.953], [2.942, 2.777, 3.34], [6.712, 3.632, 7.41], [4.198, 8.064, 7.669], [1.06, 1.362, 2.328], [6.485, 6.843, 10.071], [3.327, 10.722, 5.968], [0.344, 2.611, 5.728], [9.845, 7.528, 5.798], [5.611, 5.064, 5.234], [8.47, 10.473, 4.667], [6.606, 6.318, 7.486], [4.379, 7.703, 2.351], [6.098, 2.64, 4.039], [9.273, 8.481, 0.014], [0.09, 3.808, 2.468], [8.168, 1.777, 6.062], [8.371, 5.114, 9.379], [1.178, 8.344, 10.133], [8.585, 1.637, 0.681], [4.807, 10.127, 10.839], [1.574, 8.457, 2.285], [3.686, 7.683, 10.253], [10.332, 5.849, 0.328], [7.71, 5.143, 3.677], [6.544, 9.384, 6.873], [10.785, 2.906, 0.047], [10.878, 5.747, 7.759], [0.58, 10.822, 4.745], [10.132, 10.478, 6.953], [4.544, 7.388, 4.817], [7.994, 4.359, 0.991], [1.922, 5.98, 1.9]], "Sn": [[9.923, 1.009, 5.342], [4.337, 3.767, 4.337], [0.835, 6.814, 6.153], [9.263, 6.247, 4.263]]}}, "structure_relaxed_by_dft": {"cubic_cell_side_angstrom": 10.885, "positions_angstrom": {"Hf": [[10.109, 1.962, 2.026], [2.707, 7.058, 3.441], [3.296, 3.796, 9.605], [3.031, 1.605, 1.674], [2.408, 6.981, 8.867], [3.666, 1.435, 7.179], [8.627, 10.518, 0.207], [6.297, 4.794, 8.981], [6.093, 6.554, 3.632], [8.853, 3.321, 10.303], [0.986, 4.635, 0.823]], "In": [[8.376, 9.145, 2.982], [4.474, 6.118, 6.588], [7.392, 1.684, 7.959], [4.89, 6.509, 0.662], [5.076, 9.713, 2.036], [4.697, 9.227, 5.81], [0.046, 3.714, 7.414], [8.258, 6.493, 0.428], [8.754, 6.155, 7.555], [6.186, 8.192, 8.557], [1.172, 10.28, 2.863], [0.828, 1.362, 9.553], [5.659, 1.049, 10.35], [10.368, 9.023, 8.897], [1.258, 3.767, 4.185], [7.409, 3.785, 5.365], [8.448, 9.064, 6.245], [0.161, 7.688, 1.016], [6.561, 0.762, 4.877], [2.876, 9.737, 10.1], [6.233, 3.55, 1.661], [1.42, 9.951, 6.42]], "O": [[9.9, 10.553, 1.968], [5.056, 4.958, 2.643], [7.13, 9.99, 1.535], [9.559, 2.552, 8.501], [7.595, 7.698, 4.479], [3.587, 2.995, 6.028], [10.263, 10.827, 9.904], [5.072, 4.484, 10.767], [6.778, 7.055, 1.801], [6.909, 2.798, 9.792], [8.603, 8.156, 8.204], [5.597, 1.034, 6.82], [9.592, 7.449, 2.634], [5.673, 10.003, 4.058], [0.361, 5.715, 4.48], [1.938, 5.326, 9.904], [2.426, 5.995, 7.031], [7.348, 0.091, 9.486], [4.311, 5.18, 8.493], [3.297, 10.67, 2.5], [2.881, 5.232, 4.418], [4.273, 2.04, 9.079], [2.558, 3.274, 0.507], [1.876, 8.14, 5.007], [9.218, 2.047, 3.736], [2.161, 0.04, 8.296], [1.057, 8.246, 7.626], [5.096, 1.83, 1.319], [1.795, 2.872, 8.41], [2.17, 0.582, 0.086], [9.079, 4.868, 5.931], [2.968, 2.776, 3.324], [6.722, 3.652, 7.383], [4.138, 8.059, 7.701], [1.074, 1.386, 2.366], [6.441, 6.793, 10.076], [3.303, 10.736, 5.93], [0.346, 2.581, 5.714], [9.831, 7.523, 5.772], [5.631, 5.063, 5.211], [8.438, 10.441, 4.646], [6.57, 6.333, 7.493], [4.384, 7.674, 2.379], [6.092, 2.637, 3.983], [9.236, 8.477, 0.027], [0.082, 3.821, 2.474], [8.131, 1.767, 6.037], [8.361, 5.108, 9.357], [1.17, 8.33, 10.093], [8.557, 1.646, 0.685], [4.821, 10.068, 10.764], [1.56, 8.411, 2.292], [3.653, 7.631, 10.286], [10.313, 5.839, 0.336], [7.709, 5.129, 3.647], [6.496, 9.375, 6.886], [10.766, 2.903, 0.056], [10.852, 5.746, 7.756], [0.546, 10.764, 4.725], [10.083, 10.458, 6.949], [4.535, 7.375, 4.83], [7.972, 4.356, 0.967], [1.978, 5.947, 1.891]], "Sn": [[9.885, 0.995, 5.328], [4.346, 3.778, 4.322], [0.833, 6.801, 6.145], [9.27, 6.222, 4.243]]}}, "run_times": ["r²SCAN response to a field in our DFT code, 4 runs (100 atoms): 32 to 42 s each on one H100."]}